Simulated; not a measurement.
{"formula": "IrTaO4", "space_group": "I4_1md", "property": "phonon spectrum", "method": {"name": "harmonic phonons by finite displacements in r²SCAN", "program": "The DFT code for the forces and phonopy 4.13 for the interpolation, with our own scripts for the force constants and sums", "known_error": "In our tests of r²SCAN on insulators without moments, the highest optical frequency at Γ, without any longitudinal shift, was typically 1.3% from the measured one (91 crystals) and the entropy at 298 K 1.2% (62), with nine in ten within about 6 and 4%, but one soft polar mode was 30% too low."}, "notes": ["The force constants are from frozen waves at 4 distinct wavevectors, on a superlattice that is at least 11 Å across.", "The LO–TO splitting is from Born charges and ε∞ found by perturbation theory with r²SCAN.", "The sums over the modes are given whether or not the crystal survives to each temperature, and leave out anharmonicity and thermal expansion.", "An instability between the calculated wavevectors could be missed, as could a weak one to a uniform strain.", "The Debye temperature is that of a Debye spectrum with the same mean frequency, and can lie far from the usual one, which rests on the sound waves.", "The dispersion's lines are in the reciprocal axes of the conventional cell, and run from Γ up to the wave that doubles the primitive cell. A point with * is interpolated, which is least sure for the lowest branches, and can make a real mode imaginary. At ζ = 0 the longitudinal modes have their shift for that direction.", "Wavevectors q are in the reciprocal axes of the conventional cell.", "The values leave out spin–orbit coupling.", "The remaining notes are on the crystal's structure and ground state.", "In our tests on compounds of Rh, Ir, Pd, Pt or Au with oxygen or a halogen, the gap in r²SCAN was typically 30 to 50% narrower than HSE06's, which may itself be too wide.", "With spin–orbit coupling a gap in r²SCAN is usually too narrow, so it needn't be nearer the real one than the gap without."], "structure": {"cell": {"a": 6.756, "c": 5.97}, "sites": [["Ir", "4a", 0, 0, 0], ["Ta", "4a", 0, 0, 0.4809], ["O", "8b", 0, 0.1978, 0.7387], ["O", "8b", 0, 0.2054, 0.2591]], "relaxed_in": "r²SCAN", "starting_structure": "a calculated one from the Alexandria database"}, "values": {"has_imaginary_modes": false, "highest_frequency_cm-1": 845, "optical_frequencies_at_gamma_cm-1": [116, 116, 125, 141, 158, 158, 169, 188, 243, 243, 256, 256, 292, 299, 343, 343, 383, 449, 488, 488, 506, 509, 509, 546, 564, 564, 586, 640, 710, 760, 760, 835, 842], "frequencies_at_zone_boundary_cm-1": {"q = (1/2, 1/2, 0)": [60, 60, 98, 98, 146, 146, 161, 161, 175, 175, 223, 223, 252, 252, 275, 275, 335, 335, 368, 368, 471, 471, 487, 487, 523, 523, 564, 564, 593, 593, 643, 643, 798, 798, 827, 827], "q = (0, 0, 1)": [65, 65, 108, 108, 143, 143, 164, 164, 179, 179, 212, 212, 261, 261, 296, 296, 323, 323, 361, 361, 484, 484, 497, 497, 502, 502, 564, 564, 589, 589, 680, 680, 760, 760, 841, 841], "q = (1/2, 0, 1/2)": [73, 73, 106, 113, 136, 158, 177, 183, 195, 198, 203, 216, 218, 242, 283, 288, 322, 333, 352, 382, 461, 464, 482, 494, 518, 542, 557, 574, 578, 593, 640, 673, 772, 790, 829, 841]}, "dispersion_cm-1": {"(ζ, 0, 0)": {"ζ = 0": [0, 0, 0, 116, 125, 132, 141, 158, 169, 182, 188, 243, 243, 256, 280, 292, 299, 343, 359, 383, 449, 488, 490, 506, 509, 530, 546, 564, 586, 619, 640, 710, 760, 797, 835, 842], "ζ = 1/2*": [53, 57, 86, 129, 133, 142, 152, 158, 181, 181, 187, 235, 245, 271, 275, 293, 308, 345, 358, 376, 456, 482, 489, 502, 513, 523, 549, 558, 581, 603, 646, 689, 762, 799, 834, 839], "ζ = 1": [65, 65, 108, 108, 143, 143, 164, 164, 179, 179, 212, 212, 261, 261, 296, 296, 323, 323, 361, 361, 484, 484, 497, 497, 502, 502, 564, 564, 589, 589, 680, 680, 760, 760, 841, 841]}, "(ζ, ζ, 0)": {"ζ = 0": [0, 0, 0, 116, 125, 132, 141, 158, 169, 182, 188, 243, 243, 256, 280, 292, 299, 343, 359, 383, 449, 488, 490, 506, 509, 530, 546, 564, 586, 619, 640, 710, 760, 797, 835, 842], "ζ = 1/4*": [46, 83, 88, 95, 115, 132, 149, 154, 159, 201, 215, 228, 239, 256, 275, 294, 306, 343, 364, 378, 451, 481, 495, 501, 509, 523, 549, 567, 587, 613, 639, 672, 786, 797, 831, 835], "ζ = 1/2": [60, 60, 98, 98, 146, 146, 161, 161, 175, 175, 223, 223, 252, 252, 275, 275, 335, 335, 368, 368, 471, 471, 487, 487, 523, 523, 564, 564, 593, 593, 643, 643, 798, 798, 827, 827]}, "(0, 0, ζ)": {"ζ = 0": [0, 0, 0, 116, 116, 125, 141, 158, 158, 169, 223, 243, 243, 256, 256, 292, 299, 343, 343, 383, 488, 488, 506, 506, 509, 509, 564, 564, 586, 616, 652, 710, 760, 760, 837, 842], "ζ = 1/2*": [68, 68, 108, 108, 142, 142, 185, 185, 186, 192, 205, 216, 216, 269, 277, 277, 283, 355, 355, 380, 469, 469, 484, 484, 513, 545, 565, 567, 567, 605, 650, 690, 770, 770, 836, 845], "ζ = 1": [65, 65, 108, 108, 143, 143, 164, 164, 179, 179, 212, 212, 261, 261, 296, 296, 323, 323, 361, 361, 484, 484, 497, 497, 502, 502, 564, 564, 589, 589, 680, 680, 760, 760, 841, 841]}}, "density_of_states": {"bin_width_cm-1": 50, "percent_of_modes": [1, 6, 10, 11, 9, 8, 5, 5, 0, 11, 6, 10, 4, 3, 0, 5, 6]}, "mean_frequency_cm-1": 390, "mean_frequency_by_element_cm-1": {"Ir": 189, "Ta": 167, "O": 496}, "debye_temperature_of_the_mean_frequency_K": 748, "widest_gap_cm-1": 65, "branch_groups": [{"branches": 20, "range_cm-1": [0, 384], "kinetic_energy_percent": {"O": 43, "Ta": 29, "Ir": 28}}, {"branches": 10, "range_cm-1": [449, 619], "kinetic_energy_percent": {"O": 96}}, {"branches": 2, "range_cm-1": [639, 710], "kinetic_energy_percent": {"O": 97}}, {"branches": 2, "range_cm-1": [760, 807], "kinetic_energy_percent": {"O": 96}}, {"branches": 2, "range_cm-1": [827, 845], "kinetic_energy_percent": {"O": 98}}], "zero_point_energy_meV_per_atom": 72.5, "vibrational_free_energy_meV_per_atom": {"50 K": 72, "100 K": 71, "200 K": 62, "298 K": 47, "600 K": -36, "1000 K": -200}, "vibrational_entropy_J_per_K_mol_atoms": {"50 K": 1.2, "100 K": 4.6, "200 K": 12.0, "298 K": 18.5, "600 K": 33.1, "1000 K": 45.1}, "isochoric_heat_capacity_J_per_K_mol_atoms": {"50 K": 2.8, "100 K": 7.4, "200 K": 14.2, "298 K": 18.2, "600 K": 22.8, "1000 K": 24.1}, "isochoric_specific_heat_at_298_K_J_per_g_K": 0.25, "mean_on_site_force_constant_N_per_m": {"Ir": 552, "Ta": 431, "O": 267}, "rms_displacement_along_one_axis_at_298_K_Å": {"Ir": 0.05, "Ta": 0.06, "O": 0.072}, "rms_displacement_along_one_axis_at_0_K_Å": {"Ir": 0.024, "Ta": 0.027, "O": 0.052}, "rms_displacement_by_axis_at_298_K_Å": {"Ir": {"c": 0.052, "perpendicular to c": 0.048}, "Ta": {"c": 0.062, "perpendicular to c": 0.058}, "O": {"c": 0.065, "perpendicular to c": 0.075}}}, "ground_state": {"method": "r²SCAN", "program": "dft", "energy_above_hull_meV_per_atom": 95, "magnetic_order": "none"}, "notes_on_the_results": {"notes": ["The optical frequencies at Γ are without the shift of the longitudinal modes, which takes none above the highest.", "The zone's boundary is listed only where a wave doubles the cell. The softest mode there has 71% of its kinetic energy on Ta and 23% on Ir. Ta moves furthest."]}, "run_times": {"this_property": ["r²SCAN single point (12 atoms, 6×6×6 k-mesh): 20 s on 4 vCPUs (AMD EPYC).", "r²SCAN single point, 49 runs: from 10 s (12 atoms, 6×6×6 k-mesh) to 31 s (24 atoms, 108 k-points) on 16 vCPUs (AMD EPYC), summing to 16 min.", "r²SCAN DFPT permittivity and Born charges with their ground state (12 atoms, 192 k-points, further k-points of its own for the field's response): 19 s on 16 vCPUs (AMD EPYC).", "phonopy, phonon spectrum and thermal properties from given force constants (12 atoms): 12 s on 4 vCPUs (Intel Xeon).", "phonopy, phonon density of states from given force constants (12 atoms): 7 s on 4 vCPUs (Intel Xeon).", "phonopy, phonon dispersion from given force constants (12 atoms): 1 s on 4 vCPUs (Intel Xeon).", "Together these used 4.4 vCPU-hours."]}}